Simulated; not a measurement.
{"formula": "Eu", "space_group": "Im-3m", "property": "sound speeds, the Debye temperature, and rough estimates of the thermal conductivity", "method": {"name": "Christoffel's equation for sound, starting from the crystal as relaxed in AM05", "program": "VASP 6.6.1", "run_in": "AM05", "by_quantity": ["Debye temperature, longitudinal speed of sound, transverse speed of sound: AM05, from the elastic constants"], "in_general": "The elastic constants, from strained cells in the ground state's own method, give the speeds and the Debye temperature. Cahill's model gives the conductivity of a glass, and Slack's formula a rough one for the crystal, with no scattering calculated and the anharmonicity guessed from Poisson's ratio. In our test on 51 measured crystals, with r²SCAN's elastic constants, Slack's was typically off by a factor of 2.6, either way. The ground state's own program gives the stresses. Our own scripts fit the elastic constants to them, and apply the published formulas."}, "values": {"longitudinal_sound_speed_of_a_polycrystal_in_km/s": 2.11, "shear_sound_speed_of_a_polycrystal_in_km/s": 1.24, "Debye_mean_of_the_sound_speeds_in_km/s": 1.29, "highest_sound_speed_in_any_direction_in_km/s": 2.55, "lowest_sound_speed_in_any_direction_in_km/s": 0.72, "acoustic_impedance_of_a_polycrystal_in_MRayl": 13.7, "Debye_temperature_from_the_elastic_constants_in_K": 113, "least_lattice_thermal_conductivity_at_300_K_by_Cahill's_model_in_W/(m_K)": 0.22, "lattice_thermal_conductivity_at_300_K_by_Slack's_formula_in_W/(m_K)": null}, "structure": {"cell": {"a": 4.267}, "sites": [["Eu", "2a", 0, 0, 0]], "relaxed_in": "AM05", "starting_structure": "a measured one from the Crystallography Open Database"}, "notes_on_the_results": {"notes": ["Sound, from the elastic constants by VASP's AM05: in a polycrystal 2.11 km/s lengthwise and 1.24 in shear, from a bulk modulus of 15.7 GPa, a shear modulus of 10.0 GPa and a density of 6.50 g/cm³. Its acoustic impedance is 13.7 MRayl.", "The three waves' speeds in km/s are 1.76, 1.75 and 1.75 along a. Over all directions they range from 0.72 to 2.55.", "Debye temperature: 113 K, from a mean speed of 1.29 km/s, which is over the single crystal's directions and weights the slowest waves most.", "Cahill's model gives 0.22 W/(m K) at 300 K for the conductivity that its lattice would have as a glass, which is roughly the least that it could have.", "In AM05 it is a metal, whose electrons carry and scatter heat, so Slack's estimate is left out."]}, "run_times": {"this_calculation": ["The learned potential PET-OMat, finite-difference Hessian to precondition DFT's relaxation, 7 runs (4 atoms): 9 to 10 s each on 4 vCPUs (AMD EPYC), summing to 67 s.", "VASP, AM05 relaxation in a fixed cell for the elastic constants, 7 runs (4 atoms, 2,400 k-points, spin-polarised): from 18 min (2 steps) to 92 min (4 steps) on 16 vCPUs (AMD EPYC), summing to 7.0 h.", "Together these used 112 vCPU-hours."]}}